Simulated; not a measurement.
{"formula": "Cu2ZrSeS2", "space_group": "C2/m", "property": "orbital make-up of the electronic states", "method": {"name": "r²SCAN, with Löwdin's projections of the states", "program": "our DFT code", "known_error": "In our tests on 61 crystals, our DFT code and VASP agreed within 0.05 eV on a centre and 1 point on a share nine times in ten, but another choice of orbitals often changes a share by 10 to 60% of itself, and typically moves a centre by 0.1 eV, or by 0.3 for an early metal's d and 0.7 for a metal's p."}, "notes": ["Our DFT code projects the states on free atoms' orbitals, made orthogonal by Löwdin's method, and our own script averages over energy, so counts and shares are approximate.", "A shell's centre is the mean energy of the middle 80% of its filled states, over all its element's atoms, and its marks are the means around their 10% and 90% points. Its count includes its share of the bonds, so a formally empty shell has one too.", "Energies are from the valence-band top, and states are counted down to −12 eV, or −17 for Zr 4d, Se 4p and S 3p. A shell may have gaps between its marks, so its centre is a mean and needn't be a level. Weight in a distant band can pull a mark far out, and the centre too.", "The shares of the highest filled and the lowest empty state are means over any states that are degenerate with them. Those within 0.3 eV can differ, since a flatter band nearby can outweigh that state.", "The rest of the states lies in shells that aren't named, such as most elements' outer s, or in no orbital, as between the atoms. Most metals' empty p shells aren't projected on, so their neighbours' counts and shares take in part of that weight.", "These states are calculated without spin–orbit coupling, which would split Se 4p.", "The remaining notes are on the crystal's structure and ground state.", "r²SCAN puts Cu's and Ag's filled d levels too high, so such a compound's gap is typically 0.6 to 1.1 eV too narrow, and can close."], "structure": {"cell": {"a": 18.874, "b": 3.809, "c": 6.8, "beta": 98.13}, "sites": [["Cu", "4i", 0.0443, 0, 0.1711], ["Cu", "4i", 0.2931, 0, 0.5617], ["Zr", "4i", 0.3563, 0, 0.9635], ["Se", "4i", 0.2463, 0, 0.2177], ["S", "4i", 0.0801, 0, 0.8468], ["S", "4i", 0.4136, 0, 0.6633]], "relaxed_in": "r²SCAN", "starting_structure": "a calculated one from the Open Quantum Materials Database"}, "values": {"filled_shells": {"Cu 3d": {"electrons_per_atom": 9.7, "centre_eV": -2.36, "lower_mark_eV": -4.1, "upper_mark_eV": -1.1}, "Zr 4d": {"electrons_per_atom": 2.8, "centre_eV": null, "lower_mark_eV": null, "upper_mark_eV": -1.0}, "Se 4p": {"electrons_per_atom": 4.8, "centre_eV": -3.64, "lower_mark_eV": -5.7, "upper_mark_eV": -0.9}, "S 3p": {"electrons_per_atom": 4.7, "centre_eV": -3.59, "lower_mark_eV": -5.4, "upper_mark_eV": -1.0}}, "shares_within_0.3_eV_of_the_valence_band_top_percent": {"Cu 3d": 37, "Se 4p": 28, "S 3p": 27, "Zr 4d": 5, "the rest": 3}, "shares_within_0.3_eV_of_the_conduction_band_bottom_percent": {"Zr 4d": 70, "S 3p": 11, "Cu 3d": 4, "Se 4p": 4, "the rest": 11}, "shares_of_the_highest_filled_state_percent": {"Se 4p": 47, "Cu 3d": 30, "S 3p": 17, "Zr 4d": 5, "the rest": 1}, "shares_of_the_lowest_empty_state_percent": {"Zr 4d": 72, "S 3p": 11, "Cu 3d": 3, "Se 4p": 1, "the rest": 12}}, "ground_state": {"method": "r²SCAN", "program": "our DFT code", "energy_above_hull_meV_per_atom": 2, "magnetic_order": "none"}, "notes_on_the_results": {"notes": ["Part of Zr 4d lies far down, among the s bands, which pull its lower mark down to −9.7 eV, and can pull its centre too, which comes out at −3.59 eV, so neither is given as a value."]}, "run_times": {"this_property": ["Our DFT code, r²SCAN single point with density of states (12 atoms, 320 k-points, 2,025-point k-mesh for the density of states): 65 s on 16 vCPUs (AMD EPYC)."]}}